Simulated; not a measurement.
{"formula": "CaAlSiO4F", "space_group": "C2/c", "property": "point defect", "of": {"defect": "P on Si's site"}, "method": {"name": "r²SCAN supercell at one k-point, searched from several starting structures in PBEsol, corrected for its size, and set against HSE06's band edges", "program": "VASP 6.6.1, with our DFT code for the band edges and the permittivity, and pydefect 0.10.1 for the correction", "known_error": "Twenty donors' levels were 0.15 eV from measured ones on average, but the seven deeper than 0.1 eV were 0.4 off and the worst 1.4; formation energies were 0.5 eV off for Schottky and Frenkel pairs, nearly all in halides, and a like calculation of neutral oxygen vacancies was 0.8 eV off."}, "notes": ["Charges from +1 to −1 were calculated, in a supercell of 80 atoms whose images lie 9.8 Å apart. There, at one mean-value k-point, away from Γ, VASP relaxed nine defect structures with PBEsol, and then, with r²SCAN, the best at each charge that the defect held. A relaxation stops, often at its first step in the second functional, once it is predicted to gain under 4 meV more in the first or 8 meV in the second, and that gain is counted. One that runs out of steps may have up to 50 meV left. The size correction (after Kumagai and Oba) uses a static permittivity of 7.2 to 12.4 by axis.", "The remaining notes are on the crystal's structure and ground state.", "The gap in r²SCAN is typically 20 to 30% too narrow, by our tests."], "caution": "Some of these results are doubtful; see the notes after them.", "structure": {"cell": {"a": 6.445, "b": 8.503, "c": 6.923, "beta": 114.81}, "sites": [["Ca", "4e", 0, 0.3356, 0.25], ["Al", "4a", 0, 0, 0], ["Si", "4e", 0, 0.6855, 0.25], ["O", "8f", 0.0981, 0.2054, 0.6113], ["O", "8f", 0.196, 0.4345, 0.9075], ["F", "4e", 0, 0.0676, 0.25]], "relaxed_in": "r²SCAN", "starting_structure": "a measured one from the Crystallography Open Database"}, "values": {"host_band_gap_eV": 7.27, "stable_charges": [1, 0, -1], "transition_levels": [{"charges": "+1/0", "above_valence_band_eV": 6.03, "below_conduction_band_eV": 1.24, "kind": "electron localised at the defect"}, {"charges": "0/-1", "above_valence_band_eV": null, "below_conduction_band_eV": null}], "formation_energy_with_fermi_level_at_valence_band_top_eV": {"+1": -3.33, "0": 2.7, "-1": 8.94}, "formation_energy_with_fermi_level_in_mid_gap_eV": 0.31, "growth_for_these_energies": {"favours_the_defect": "most", "chemical_potentials_from_elements_at_0_K_eV": {"P": 0.0, "Si": -1.53}, "in_equilibrium_with": ["elemental P", "solid CaF₂ from the Materials Project", "solid SiO₂ from the Materials Project", "solid Al₂SiO₅ from the Materials Project", "solid Ca₅(PO₄)₃F from the Materials Project"]}, "unpaired_electrons": {"+1": 0, "0": 1, "-1": 0}, "capture_of_a_carrier": {"charge_before": 0, "captures": "hole", "zero_phonon_line_eV": 6.03, "relaxation_energy_eV": 3.37, "mean_phonon_energy_meV": 66, "huang_rhys_factor": 50.7, "classical_barrier_to_nonradiative_capture_eV": 0.52, "emission_peak_if_radiative_eV": 2.66, "emission_width_at_300_K_eV": 1.2}}, "ground_state": {"method": "r²SCAN", "program": "our DFT code", "energy_above_hull_meV_per_atom": 0, "magnetic_order": "none"}, "notes_on_the_results": {"notes": ["Aligned by the mean electrostatic potential, HSE06's valence-band top lies 0.85 eV below r²SCAN's, and its conduction-band bottom 0.23 eV above r²SCAN's, whose gap is 6.18 eV with the supercell's settings. Unless it is said below, a deep level stays put while those edges move, so its depth changes by that edge's shift.", "At the level (+1/0) the electron is localised on and around one P (one with 4 O neighbours). Its energy is taken from the orbital that it fills, in the distorted cell with that orbital empty, since r²SCAN would spread it out, and moves with the conduction-band bottom from r²SCAN to HSE06. The level (0/−1) isn't settled, since if the localised electron comes out too deep, it comes out too near the conduction band. The crossing (+1/−1) doesn't depend on that, and lies 6.13 eV above the valence-band top.", "At a charge of +1, it has 4 O at 1.55 Å, where Si had 4 O at 1.64 Å. At a charge of −1, it has 3 O at 1.63 to 1.67 Å, where Si had 4 O at 1.64 Å (of which 1 O is now 2.38 Å away), and lies 0.3 Å off the site, and one O atom has moved 0.9 Å away from the defect's site. At a charge of 0 the defect has the localised electron. 33% of its orbital is on one P, with 55% in all on three O nearby. The P's 4 bonds to O, of 1.55 Å, lengthen by between 0.05 and 0.29 Å.", "At a charge of 0 the defect can capture a hole from the valence-band top, which frees 6.03 eV. The atoms then move, by 2.7 amu^½ Å in mass-weighted distance, and give 3.37 eV to phonons, so the emission peaks at 2.66 eV. Of that relaxation, 0.52 eV is the correction for the cell's size, mostly for the ions' polarisation beyond it. The motion and its forces are only those within the cell. By the forces that set off that motion, the phonons' mean energy is 66 meV, and so the Huang–Rhys factor is 51. That makes the band 1.11 eV wide at half its height in the cold, and 1.20 eV at 300 K. The two states' parabolas cross 0.52 eV up, which is the classical barrier to capture without light. Any error in HSE06's gap passes into these energies. Stiff modes rule the phonons' mean energy, so the Huang–Rhys factor is a lower bound. The hole is taken from its band's edge, though by this method it first traps itself in this crystal, by 0.91 eV, which would lower the zero-phonon line by as much. In our tests in GaN, this method's emission peaks were 0.15 to 0.9 eV too low.", "These numbers aren't settled, and are only for information. Counted from the valence-band top, the runs put the level (0/−1) at 6.24 eV.", "F₂ and O₂ are taken as no richer than at 1000 K and 1 bar, and all else is at 0 K. With the Fermi level less than 3.33 eV above the valence-band top its energy is below zero, so it would form until it had pushed the Fermi level back.", "The charge 0 is stable by only 0.10 eV, which is within this method's error, so it may not be stable at all. Only the nearest neighbours are listed, so longer bonds may be left out. HSE06 often makes so wide a gap too narrow, by a few tenths of an eV or, in the widest, by over 2 eV, so levels may lie further from one edge or both than is given, and one just inside the true gap may be missed. The edges' error also passes into the formation energies of charged states, and of those with a shallow or localised carrier."]}, "run_times": {"this_property": ["Our DFT code, r²SCAN single point (16 atoms, 63 k-points): 8 s on 4 vCPUs (AMD EPYC).", "Our DFT code, HSE06 single point (16 atoms, 30 k-points): 19 s on 16 vCPUs (AMD EPYC).", "Our DFT code, r²SCAN single point with band energies (16 atoms, 135 k-points, bands at 4 k-points): 17 s on 4 vCPUs (AMD EPYC).", "Our DFT code, r²SCAN DFPT Γ-point phonons, permittivity and Born charges with their ground state (16 atoms, 63 k-points, further k-points of its own for the field's response): 32 s on 16 vCPUs (AMD EPYC).", "pydefect, finite-size charge corrections, 14 runs: 1 to 4 s each on 4 vCPUs (AMD EPYC), summing to 34 s.", "Its runs, timed or not, include those on the perfect crystal, and any on an element, but not those behind its hull of competing phases."]}}